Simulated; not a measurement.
{"formula": "Ta6CrFe5", "space_group": "Cmmm", "property": "Bader charges", "method": {"name": "r²SCAN, with Bader's analysis of the density", "program": "our DFT code", "known_error": "In our tests on over 100 crystals, our DFT code's and VASP's mean charges of an element differed by 0.01 e in the median, and by about 0.3 e at most, in perchlorates, where our DFT code's match a calculation with all the electrons."}, "notes": ["Sites are numbered by element in the order of the structure's list, and are given only where an element's atoms differ by 0.05 e or more.", "A Bader charge is not an oxidation state: in a salt it's usually smaller, and in an alloy it also counts how the atoms share the space.", "Our own script averages the atoms' charges, and gives any maximum of the density on a bond between two like atoms of a non-metal or metalloid to those atoms.", "Electrons between the atoms, as in an electride, count as an atom's unless the density has a maximum there.", "The values leave out spin–orbit coupling.", "The remaining notes are on the crystal's structure and ground state.", "r²SCAN puts the magnetic metals Cr, Fe and Co too low in energy beside many of their compounds, so one that has been made can seem unstable, most of all where that element is among its competing phases.", "r²SCAN can give a metal moments that are too large, or that the real one lacks, and can choose the wrong order."], "structure": {"cell": {"a": 4.336, "b": 12.979, "c": 6.116}, "sites": [["Ta", "4k", 0, 0, 0.25], ["Ta", "8n", 0, 0.3335, 0.2501], ["Cr", "2b", 0.5, 0, 0], ["Fe", "2c", 0.5, 0, 0.5], ["Fe", "4i", 0, 0.1673, 0], ["Fe", "4j", 0, 0.1672, 0.5]], "relaxed_in": "r²SCAN", "starting_structure": "a calculated one from the Alexandria database"}, "values": {"mean_charges_e": {"Ta": 0.76, "Cr": -0.35, "Fe": -0.85}, "charges_of_unlike_sites_e": {"Ta1": 0.73, "Ta2": 0.78}, "mean_basin_volumes_Å3": {"Ta": 14.8, "Cr": 13.1, "Fe": 14.1}}, "ground_state": {"method": "r²SCAN", "program": "our DFT code", "energy_above_hull_meV_per_atom": 55, "magnetic_order": "ferromagnetic"}, "run_times": {"this_property": ["Our DFT code, r²SCAN single point with Bader charges (12 atoms, 560 k-points, spin-polarised): 56 s on 16 vCPUs (AMD EPYC)."]}}